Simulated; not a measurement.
{"material": "amorphous SiO₂/largely crystalline HfO₂ with an oxide layer of 50% Be and 50% V, at 10.9×10¹⁴ cations/cm²", "family": "thinner and thicker dipole layers between amorphous silica and largely crystalline hafnia", "design": {"dopant": "V", "codopant": "Be", "share": 50, "cations": 12}, "added_cations_1e14_per_cm2": {"Be": 5.44, "V": 5.44}, "method": "Learned potentials made this structure. NEP89 quenched the two films, and PET-MAD relaxed them, and then, with every mass set to 25 u, melted the middle of the stack at 5000 K, held it at 3200 K for 4.5 ps, cooled it to 1400 K in 9 ps and then to 100 K, and relaxed it. r²SCAN at 500 eV (PAW, Γ point, dipole correction) then relaxed it for up to 12 steps, towards 0.12 eV/Å. Atoms tagged 0 stayed where the potentials put them, and those tagged 2 moved as one body. The undoped stacks' and crystalline oxides' values were calculated beforehand in the DFT code, with the same PAW files. A threshold shift is the vacuum step of a blank, which is the same stack with a layer of HfO₂, less this stack's. The blank's layer has as many cations as this one. What HSE06 adds to the blank is taken from a blank with eight. No cell was tested for whether bonds still join the silica to the hafnia.", "check_against_measurements": "At this dose the method failed its check. With La, Al and Y, mean shifts from the blank were 0.37 V off, where predicting no shift gives 0.29, though the three came out in the measured order. From the stack with no layer, which wasn't the check's zero, they were 0.20 V off. The measured values were interpolated or scaled from other doses, and the other elements and quantities are unchecked at this one. No measured shift was compared for Be. No measured shift was compared for V.", "limits": "There is no silicon channel, gate metal or fixed charge, and the layer was put at the interface by hand. The potentials have no explicit long-range electrostatics. PET-MAD's energies favour large dipoles more than r²SCAN's do, so it probably exaggerates differences between layers. The slab's free faces can set its gap. The melt's height is fixed by an assumed volume for each oxide, which the added thickness mostly repeats.", "note": "This is one small glass. Its step scatters from glass to glass by 0.6 to 1.2 V, depending on the layer, so only the mean of many is a prediction. A state's shares are as the DFT code divides it among the atoms, and another division would give other shares.", "zero_of_the_shifts": "The blank only adds HfO₂ to HfO₂, which should shift nothing, yet its vacuum step lies 0.41 ± 0.05 V from that of the stack with no layer, for an unknown cause. So the zero of these shifts is unsure by about that much, and those from the blank were mostly more negative than the measured ones. This layer's mean shift is negative from the blank and positive from the stack with no layer, so the calculation doesn't show which way it moves a threshold.", "threshold_shift_of_all_cells_V": {"mean": -0.042, "standard_error": 0.078, "cells": 124, "mean_from_the_stack_with_no_layer": 0.357}, "r2SCAN": {"vacuum_step_hafnia_less_silica_eV": -2.132, "slab_gap_eV": 2.642, "highest_filled_state_shares": {"O": 0.95, "Si": 0.02, "Hf": 0.02, "Be": 0.02, "V": 0.01}, "lowest_empty_state_shares": {"O": 0.27, "Si": 0.0, "Hf": 0.03, "Be": 0.01, "V": 0.69}, "threshold_shift_V": 0.339, "largest_force_left_eV_per_angstrom": 0.088, "dopants": {"Be": {"effective_coordination_number": 3.35, "oxygen_bond_angstrom": 1.591, "share_of_its_oxygens_on_Si": 0.17, "share_of_its_oxygens_on_Hf": 0.44}, "V": {"effective_coordination_number": 3.81, "oxygen_bond_angstrom": 1.707, "share_of_its_oxygens_on_Si": 0.27, "share_of_its_oxygens_on_Hf": 0.32}}, "Si_O_Si_bridges": 42, "oxygens_on_one_Si": 12, "O_O_bonds": 0}, "structure_from_the_learned_potentials": {"cell_angstrom": [10.5, 10.5, 30.0], "elements": "O O O O O O Si Si Si O O O Si O Si Si Si Si O O O O O Si O O O Si O O Si O O O Si O O O Si O O Si O O O O O Si Si O Si O O O O O Si O O Si O Si O Si Si Si O O Si O O O O Hf Hf O Hf Hf O O Hf O O O Hf O O O O O O O Hf O Hf O O O O O Hf Hf O O O Hf Hf Hf O Hf O Hf O O O Hf O Hf O O O O O Hf O O O O O Hf O O Hf O Hf O O O Hf O O Hf Hf O O O Be O O O O Be O O Be O O O V V V O O O O O O Be V V O V O Be O Be O", "tags": "110011000000110100011000011101011011011011000001000010111000010101010111122221121222212121222121212221222112111121121212212111122212111111112212111111111111111111111111111111111", "positions_angstrom": [[0.3, 6.296, 13.086], [3.277, 5.458, 10.63], [2.245, 6.961, 5.988], [9.739, 0.756, 5.201], [1.681, 0.999, 11.089], [5.554, 10.146, 10.655], [4.377, 3.445, 6.769], [8.325, 4.834, 6.55], [2.793, 5.748, 6.916], [3.972, 4.904, 6.137], [1.731, 2.239, 8.839], [9.006, 8.667, 5.529], [7.171, 1.045, 13.896], [3.551, 9.564, 12.357], [6.05, 4.673, 8.777], [9.113, 1.949, 11.963], [5.438, 9.182, 6.605], [8.047, 7.608, 6.326], [8.058, 1.578, 6.972], [5.836, 8.164, 12.271], [4.001, 7.97, 10.375], [2.16, 9.079, 7.738], [0.265, 2.458, 6.778], [9.608, 6.411, 8.56], [4.755, 3.789, 8.33], [7.096, 4.195, 9.946], [1.784, 4.243, 12.397], [0.47, 10.436, 11.101], [3.973, 8.956, 5.93], [8.22, 5.173, 12.358], [6.451, 1.424, 6.85], [9.242, 3.253, 10.994], [0.321, 1.283, 19.139], [10.213, 9.863, 7.408], [3.278, 4.255, 11.728], [4.36, 4.523, 12.878], [1.187, 9.284, 5.331], [5.555, 6.084, 9.38], [6.882, 8.379, 13.487], [9.506, 5.06, 7.662], [9.266, 5.857, 10.058], [1.24, 5.047, 13.695], [5.422, 9.258, 8.249], [1.712, 4.614, 7.388], [3.032, 2.526, 6.656], [6.487, 8.022, 6.199], [5.645, 2.652, 6.138], [4.026, 6.515, 9.683], [9.346, 2.083, 6.112], [3.34, 6.514, 8.229], [2.411, 8.58, 6.203], [6.914, 4.845, 7.396], [7.574, 1.741, 12.484], [8.411, 7.38, 7.935], [0.565, 9.433, 9.86], [9.533, 0.647, 11.073], [2.673, 1.729, 10.049], [0.404, 7.352, 8.332], [8.251, 6.157, 5.613], [1.647, 2.975, 7.41], [6.047, 0.08, 6.046], [4.742, 8.956, 11.421], [5.942, 1.275, 8.383], [8.423, 4.636, 10.802], [10.173, 9.781, 5.787], [5.144, 0.095, 9.157], [8.738, 3.546, 5.628], [3.637, 0.644, 9.333], [0.667, 8.96, 8.352], [6.35, 7.53, 14.702], [0.738, 9.529, 12.434], [7.174, 9.932, 13.776], [4.181, 9.612, 14.944], [2.068, 4.392, 23.266], [9.065, 4.385, 23.273], [0.316, 0.25, 22.975], [0.322, 6.975, 24.368], [7.202, 2.868, 20.737], [2.78, 7.186, 16.835], [7.319, 5.5, 22.988], [0.31, 2.691, 20.638], [7.319, 0.251, 22.982], [5.571, 5.831, 24.799], [0.301, 2.972, 22.784], [3.818, 1.722, 24.368], [2.982, 6.807, 19.762], [2.066, 0.582, 24.785], [5.862, 2.919, 17.013], [5.565, 3.02, 24.752], [1.996, 9.185, 21.04], [2.076, 8.275, 24.731], [3.835, 8.224, 22.779], [0.312, 1.723, 24.367], [0.183, 7.718, 16.543], [3.826, 6.977, 24.367], [3.973, 4.13, 19.176], [9.072, 8.272, 24.745], [8.078, 1.567, 15.107], [2.072, 5.835, 24.791], [2.06, 3.022, 24.734], [5.572, 9.637, 23.263], [7.253, 8.079, 20.704], [9.068, 0.577, 24.792], [3.821, 0.251, 22.973], [5.576, 8.273, 24.742], [9.159, 0.15, 19.361], [4.002, 8.143, 20.647], [5.571, 4.386, 23.275], [2.1, 1.499, 20.924], [3.826, 2.773, 20.636], [2.078, 4.113, 21.016], [3.891, 3.1, 17.406], [5.563, 0.577, 24.79], [8.874, 1.58, 20.731], [0.32, 3.986, 19.085], [7.315, 1.723, 24.375], [8.038, 1.309, 18.07], [9.067, 9.636, 23.265], [4.003, 9.821, 19.46], [9.074, 5.83, 24.796], [3.826, 2.972, 22.786], [8.84, 6.872, 20.624], [3.823, 5.499, 22.983], [2.036, 0.123, 19.323], [5.591, 1.56, 20.297], [0.24, 9.318, 19.122], [8.691, 3.587, 16.56], [9.059, 3.02, 24.75], [7.314, 2.97, 22.789], [2.07, 9.641, 23.259], [9.068, 9.411, 21.103], [0.318, 5.498, 22.982], [0.193, 8.052, 20.639], [0.726, 1.661, 16.216], [9.26, 5.346, 19.291], [9.041, 4.103, 21.135], [8.754, 6.273, 17.722], [0.521, 6.44, 19.521], [2.125, 5.168, 19.135], [5.577, 3.956, 21.235], [0.316, 8.222, 22.782], [7.324, 6.977, 24.374], [9.926, 2.527, 15.149], [7.325, 8.221, 22.784], [0.257, 4.248, 14.648], [1.995, 0.453, 14.35], [9.142, 7.098, 16.485], [2.589, 4.613, 17.135], [5.593, 1.363, 14.282], [10.075, 1.987, 13.237], [1.996, 9.946, 17.09], [1.95, 0.795, 16.014], [4.647, 5.608, 15.584], [5.908, 7.513, 17.217], [4.064, 5.226, 14.174], [7.613, 3.83, 18.964], [8.361, 7.848, 12.926], [3.227, 1.783, 18.732], [2.159, 9.608, 13.444], [4.834, 0.432, 15.551], [7.542, 2.836, 17.476], [3.465, 2.868, 10.879], [5.726, 9.545, 21.183], [8.868, 6.289, 15.013], [5.993, 10.309, 16.735], [2.533, 5.566, 14.534], [8.272, 8.571, 16.447], [5.628, 6.776, 15.781], [1.692, 8.345, 16.344], [6.887, 8.854, 17.276], [3.507, 1.467, 16.132], [9.085, 6.356, 13.388], [1.88, 8.329, 14.558], [5.193, 0.079, 20.147], [7.467, 9.223, 18.966], [3.087, 5.758, 16.091], [5.663, 7.038, 20.478]]}, "structure_after_r2SCAN": {"cell_angstrom": [10.5, 10.5, 30.0], "elements": "O O O O O O Si Si Si O O O Si O Si Si Si Si O O O O O Si O O O Si O O Si O O O Si O O O Si O O Si O O O O O Si Si O Si O O O O O Si O O Si O Si O Si Si Si O O Si O O O O Hf Hf O Hf Hf O O Hf O O O Hf O O O O O O O Hf O Hf O O O O O Hf Hf O O O Hf Hf Hf O Hf O Hf O O O Hf O Hf O O O O O Hf O O O O O Hf O O Hf O Hf O O O Hf O O Hf Hf O O O Be O O O O Be O O Be O O O V V V O O O O O O Be V V O V O Be O Be O", "tags": "110011000000110100011000011101011011011011000001000010111000010101010111122221121222212121222121212221222112111121121212212111122212111111112212111111111111111111111111111111111", "positions_angstrom": [[0.278, 6.314, 13.077], [3.297, 5.46, 10.638], [2.245, 6.961, 5.988], [9.739, 0.756, 5.201], [1.686, 0.983, 11.087], [5.558, 10.13, 10.651], [4.377, 3.445, 6.769], [8.325, 4.834, 6.55], [2.793, 5.748, 6.916], [3.972, 4.904, 6.137], [1.731, 2.239, 8.839], [9.006, 8.667, 5.529], [7.21, 0.955, 13.858], [3.542, 9.555, 12.328], [6.05, 4.673, 8.777], [9.127, 1.918, 11.908], [5.438, 9.182, 6.605], [8.047, 7.608, 6.326], [8.058, 1.578, 6.972], [5.78, 8.089, 12.224], [3.966, 7.98, 10.334], [2.16, 9.079, 7.738], [0.265, 2.458, 6.778], [9.608, 6.411, 8.56], [4.755, 3.789, 8.33], [7.084, 4.184, 9.947], [1.76, 4.264, 12.372], [0.478, 10.421, 11.086], [3.973, 8.956, 5.93], [8.218, 5.112, 12.344], [6.451, 1.424, 6.85], [9.237, 3.224, 10.944], [0.376, 1.198, 19.096], [10.213, 9.863, 7.408], [3.264, 4.254, 11.726], [4.326, 4.504, 12.899], [1.187, 9.284, 5.331], [5.559, 6.086, 9.38], [6.824, 8.292, 13.439], [9.506, 5.06, 7.662], [9.257, 5.844, 10.056], [1.201, 5.048, 13.67], [5.422, 9.258, 8.249], [1.712, 4.614, 7.388], [3.032, 2.526, 6.656], [6.487, 8.022, 6.199], [5.645, 2.652, 6.138], [4.028, 6.512, 9.674], [9.346, 2.083, 6.112], [3.34, 6.514, 8.229], [2.411, 8.58, 6.203], [6.914, 4.845, 7.396], [7.603, 1.677, 12.457], [8.411, 7.38, 7.935], [0.589, 9.404, 9.865], [9.538, 0.617, 11.018], [2.671, 1.727, 10.047], [0.404, 7.352, 8.332], [8.251, 6.157, 5.613], [1.647, 2.975, 7.41], [6.047, 0.08, 6.046], [4.724, 8.939, 11.382], [5.942, 1.275, 8.383], [8.423, 4.611, 10.778], [10.173, 9.781, 5.787], [5.146, 0.094, 9.155], [8.738, 3.546, 5.628], [3.643, 0.647, 9.341], [0.667, 8.96, 8.352], [6.294, 7.418, 14.637], [0.722, 9.515, 12.43], [7.108, 9.847, 13.725], [4.235, 9.609, 14.89], [2.137, 4.264, 23.206], [9.134, 4.258, 23.212], [0.385, 0.122, 22.915], [0.39, 6.847, 24.308], [7.257, 2.758, 20.677], [2.69, 7.119, 16.868], [7.388, 5.373, 22.928], [0.352, 2.601, 20.58], [7.388, 0.124, 22.922], [5.639, 5.703, 24.739], [0.369, 2.844, 22.724], [3.886, 1.594, 24.307], [2.949, 6.684, 19.886], [2.135, 0.454, 24.725], [5.89, 2.818, 16.97], [5.634, 2.892, 24.692], [2.057, 9.108, 21.0], [2.145, 8.147, 24.671], [3.904, 8.096, 22.719], [0.381, 1.595, 24.307], [0.116, 7.75, 16.448], [3.895, 6.849, 24.307], [4.016, 4.068, 19.117], [9.141, 8.144, 24.685], [8.178, 1.391, 15.054], [2.141, 5.707, 24.731], [2.128, 2.894, 24.674], [5.64, 9.509, 23.203], [7.325, 7.98, 20.639], [9.137, 0.449, 24.732], [3.89, 0.124, 22.913], [5.645, 8.145, 24.682], [9.226, 0.055, 19.297], [4.065, 8.043, 20.598], [5.64, 4.258, 23.215], [2.167, 1.405, 20.874], [3.886, 2.685, 20.566], [2.122, 4.004, 20.961], [3.918, 3.072, 17.344], [5.632, 0.449, 24.73], [8.919, 1.461, 20.674], [0.351, 3.898, 19.036], [7.384, 1.595, 24.314], [8.108, 1.232, 18.009], [9.136, 9.508, 23.205], [4.063, 9.729, 19.406], [9.143, 5.702, 24.736], [3.894, 2.845, 22.726], [8.903, 6.765, 20.578], [3.892, 5.371, 22.922], [2.108, 0.059, 19.283], [5.646, 1.453, 20.244], [0.32, 9.225, 19.063], [8.67, 3.511, 16.452], [9.128, 2.892, 24.69], [7.382, 2.842, 22.729], [2.138, 9.513, 23.199], [9.154, 9.298, 21.035], [0.386, 5.37, 22.922], [0.283, 7.955, 20.565], [0.76, 1.648, 16.177], [9.291, 5.272, 19.22], [9.096, 3.989, 21.072], [8.746, 6.23, 17.678], [0.539, 6.368, 19.386], [2.138, 5.079, 19.098], [5.643, 3.848, 21.17], [0.384, 8.095, 22.722], [7.392, 6.849, 24.314], [9.95, 2.461, 15.079], [7.394, 8.093, 22.724], [0.196, 4.239, 14.592], [2.014, 0.446, 14.302], [9.105, 7.058, 16.434], [2.561, 4.539, 17.106], [5.664, 1.357, 14.289], [10.117, 1.966, 13.162], [2.006, 9.91, 17.031], [1.968, 0.775, 15.965], [4.592, 5.547, 15.611], [5.847, 7.5, 17.164], [4.011, 5.193, 14.19], [7.656, 3.737, 18.899], [8.308, 7.777, 12.881], [3.289, 1.726, 18.682], [2.16, 9.59, 13.414], [4.863, 0.426, 15.528], [7.572, 2.75, 17.417], [3.449, 2.865, 10.886], [5.796, 9.447, 21.132], [8.822, 6.252, 14.985], [5.994, 10.294, 16.737], [2.482, 5.552, 14.538], [8.2, 8.523, 16.358], [5.583, 6.718, 15.76], [1.661, 8.313, 16.31], [6.861, 8.82, 17.243], [3.511, 1.442, 16.085], [9.06, 6.31, 13.364], [1.922, 8.304, 14.54], [5.264, -0.028, 20.087], [7.516, 9.148, 18.915], [3.027, 5.71, 16.088], [5.728, 6.963, 20.361]]}, "run_times": ["melt and quench of 2 cells with the learned potential PET-MAD, 64 runs (177 atoms): 2,160 to 5,797 s each on 4 vCPUs (AMD EPYC, Intel Xeon).", "r²SCAN relaxation, 128 runs (177 atoms): 133 to 955 s each on 16 vCPUs (AMD EPYC, Intel Xeon).", "HSE06 single point, 4 runs (177 atoms): 702 to 1,275 s each on 16 vCPUs (AMD EPYC, Intel Xeon)."]}